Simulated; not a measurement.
{"formula": "Sc6NpO12", "space_group": "R-3", "property": "Bader charges", "method": {"name": "r²SCAN+U (U = 1 eV on Np), with Bader's analysis of the density", "program": "our DFT code", "known_error": "In our tests on over 100 crystals, our DFT code's and VASP's mean charges of an element differed by 0.01 e in the median, and by about 0.3 e at most, in perchlorates, where our DFT code's match a calculation with all the electrons."}, "notes": ["Sites are numbered by element in the order of the structure's list, and are given only where an element's atoms differ by 0.05 e or more.", "A Bader charge is not an oxidation state: in a salt it's usually smaller, and in an alloy it also counts how the atoms share the space.", "Our own script averages the atoms' charges, and gives any maximum of the density on a bond between two like atoms of a non-metal or metalloid to those atoms.", "The values leave out spin–orbit coupling.", "The remaining notes are on the crystal's structure and ground state.", "The ground state's moments on neptunium are the spins alone, without the orbital moments that spin–orbit coupling brings. The real moments on neptunium, and their order, may be quite different, or they may vanish.", "With spin–orbit coupling a gap in r²SCAN+U is usually too narrow, so it needn't be nearer the real one than the gap without.", "r²SCAN+U can choose the wrong magnetic order, or give one to a crystal that really has none."], "caution": "The crystal's structure or ground state is in some doubt; see the notes after the results.", "structure": {"cell": {"a": 9.407, "c": 8.795}, "sites": [["Sc", "18f", 0.0286, 0.2455, 0.6362], ["Np", "3a", 0, 0, 0], ["O", "18f", 0.0211, 0.1956, 0.8778], ["O", "18f", 0.0227, 0.2137, 0.3925]], "relaxed_in": "r²SCAN+U (U = 1 eV on Np)", "starting_structure": "a calculated one from the Alexandria database"}, "values": {"mean_charges_e": {"Sc": 2.11, "Np": 2.84, "O": -1.29}, "charges_of_unlike_sites_e": {"O1": -1.22, "O2": -1.37}, "mean_basin_volumes_Å3": {"Sc": 8.6, "Np": 13.8, "O": 13.3}}, "ground_state": {"method": "r²SCAN+U", "program": "our DFT code", "energy_above_hull_meV_per_atom": 0, "magnetic_order": "ferromagnetic", "kind_of_order_is_decided_in_this_method": false}, "notes_on_the_results": {"notes": ["The remaining notes are on the crystal's structure and ground state.", "The magnetic order is undecided, since the lowest states are too close to rank with confidence.", "The gap depends on the order: in r²SCAN+U and on the same k-points, another state, with opposed spins and no net moment, has a gap that is 0.08 eV wider."]}, "run_times": {"this_property": ["Our DFT code, r²SCAN+U single point with Bader charges (19 atoms, 160 k-points, spin-polarised): 31 s on 16 vCPUs (Intel Xeon)."]}}